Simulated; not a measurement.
{"material": "amorphous SiO₂/largely crystalline HfO₂ with an oxide layer of 75% La and 25% Tc", "family": "dipole layers between amorphous silica and largely crystalline hafnia", "design": {"dopant": "La", "codopant": "Tc", "share": 25}, "added_cations_1e14_per_cm2": {"La": 5.44, "Tc": 1.81}, "method": "Learned potentials made this structure. NEP89 quenched the two films, and PET-MAD relaxed them, and then, with every mass set to 25 u, melted the middle of the stack at 5000 K, held it at 3200 K for 4.5 ps, cooled it to 1400 K in 9 ps and then to 100 K, and relaxed it. r²SCAN at 500 eV (PAW, Γ point, dipole correction) then relaxed it for up to 12 steps, towards 0.12 eV/Å. Atoms tagged 0 stayed where the potentials put them, and those tagged 2 moved as one body. The undoped stacks' and crystalline oxides' values were calculated beforehand in the DFT code, with the same PAW files. A threshold shift is the vacuum step of a blank, which is the same stack with a layer of HfO₂, less this stack's. In trials with Tc alone, no chain of bonds joined the silica to the hafnia in 8 of 11 cells. The shift of such a cell is that of two separate faces with the oxide between them, and not of a bonded gate stack.", "check_against_measurements": "This method missed its check: for six elements, differences between mean shifts were 0.32 V off, where 0.25 was allowed and predicting no change gives 0.44. That supports a large change's direction, and not its size. The other quantities are unchecked. No measured shift was compared for Tc.", "limits": "There is no silicon channel, gate metal or fixed charge, and the layer was put at the interface by hand. The potentials have no explicit long-range electrostatics. PET-MAD's energies favour large dipoles more than r²SCAN's do, so it probably exaggerates differences between layers. The slab's free faces can set its gap. The melt's height is fixed by an assumed volume for each oxide, which the added thickness mostly repeats.", "note": "This is one small glass. Its step scatters from glass to glass by 0.6 to 1.2 V, depending on the layer, so only the mean of many is a prediction. A state's shares are as the DFT code divides it among the atoms, and another division would give other shares.", "zero_of_the_shifts": "The blank only adds HfO₂ to HfO₂, which should shift nothing, yet its vacuum step lies 0.26 ± 0.05 V from that of the stack with no layer, for an unknown cause. So the zero of these shifts is unsure by about that much, and those from the blank were mostly more negative than the measured ones.", "threshold_shift_of_all_cells_V": {"mean": -0.511, "standard_error": 0.071, "cells": 113, "mean_from_the_stack_with_no_layer": -0.247}, "r2SCAN": {"vacuum_step_hafnia_less_silica_eV": -2.007, "slab_gap_eV": 1.662, "highest_filled_state_shares": {"O": 0.93, "Si": 0.02, "Hf": 0.0, "Tc": 0.0, "La": 0.04}, "lowest_empty_state_shares": {"O": 0.48, "Si": 0.0, "Hf": 0.0, "Tc": 0.49, "La": 0.03}, "threshold_shift_V": 0.655, "largest_force_left_eV_per_angstrom": 0.964, "dopants": {"La": {"effective_coordination_number": 5.14, "oxygen_bond_angstrom": 2.411, "share_of_its_oxygens_on_Si": 0.08, "share_of_its_oxygens_on_Hf": 0.62}, "Tc": {"effective_coordination_number": 4.08, "oxygen_bond_angstrom": 1.739, "share_of_its_oxygens_on_Si": 0.0, "share_of_its_oxygens_on_Hf": 0.11}}, "Si_O_Si_bridges": 48, "oxygens_on_one_Si": 1, "O_O_bonds": 0}, "structure_from_the_learned_potentials": {"cell_angstrom": [10.5, 10.5, 30.0], "elements": "O O O O Si O O Si O Si O Si O O O O O Si Si O O Si Si Si O Si O O O Si O O O Si Si O O O Si O Si O O Si O Si O O Si O O O O O Si O O O O O O Si O Si Si O O O Si O O Si O O Hf O O O O O Hf O Hf Hf O O O Hf Hf O Hf Hf O O Hf Hf O O O O O O O O O Hf O O Hf Hf O O O O O O O Hf O O O Hf Hf Hf O Hf Hf O O O Hf O O O Hf O O O Hf O Hf O Hf O O O O O Tc O O O O La La La O O O O La O La O La O Tc O", "tags": "111010101100111010101010011111110101000001110000000000011001110011110001112212122212112122222111111122121221212212112121112111222212211221112122111111111111111111111111", "positions_angstrom": [[9.375, 1.462, 14.637], [7.737, 8.257, 9.613], [9.852, 2.398, 11.91], [5.884, 2.443, 5.406], [0.746, 1.737, 11.398], [0.564, 1.267, 5.321], [7.166, 1.816, 11.819], [8.22, 1.629, 8.206], [8.78, 5.933, 9.194], [3.676, 5.353, 10.404], [4.979, 0.571, 7.171], [3.121, 4.092, 7.588], [7.392, 8.577, 13.021], [0.538, 9.405, 9.598], [0.874, 7.999, 11.814], [8.508, 2.124, 5.166], [9.133, 9.395, 11.449], [9.2, 8.319, 5.783], [1.469, 8.291, 8.887], [8.0, 7.351, 5.177], [5.71, 1.108, 9.617], [5.835, 0.018, 8.424], [7.684, 8.6, 11.328], [1.862, 1.843, 8.683], [3.276, 1.653, 5.537], [4.358, 7.812, 8.97], [8.528, 2.076, 9.691], [3.162, 4.959, 8.936], [10.265, 5.615, 11.4], [1.028, 6.56, 11.046], [8.083, 4.224, 11.186], [0.974, 6.852, 9.452], [7.012, 6.582, 7.454], [8.747, 5.651, 10.781], [3.934, 6.487, 6.075], [2.98, 8.526, 9.43], [9.583, 1.3, 7.402], [5.411, 6.386, 5.381], [4.66, 1.943, 6.355], [0.157, 7.94, 5.134], [6.974, 6.236, 5.853], [0.836, 0.188, 11.886], [3.19, 1.937, 9.626], [8.411, 2.636, 11.184], [1.915, 0.639, 7.591], [9.534, 1.0, 5.799], [1.792, 3.168, 7.72], [2.84, 7.321, 5.216], [8.152, 7.243, 8.414], [7.395, 0.229, 8.018], [2.162, 9.77, 5.33], [4.149, 7.168, 7.517], [7.429, 4.682, 5.534], [3.195, 5.057, 6.3], [1.643, 8.293, 5.713], [4.596, 1.383, 11.829], [2.45, 5.854, 11.357], [9.048, 9.944, 5.532], [7.467, 2.858, 7.448], [7.872, 6.795, 11.544], [4.224, 3.966, 11.084], [6.012, 0.83, 11.186], [4.41, 3.12, 7.445], [1.981, 0.748, 5.946], [3.564, 2.446, 11.136], [0.676, 1.789, 9.77], [5.405, 9.014, 8.764], [2.108, 2.483, 11.909], [7.337, 3.072, 5.84], [9.196, 7.953, 7.386], [1.437, 8.235, 7.31], [0.207, 9.364, 11.194], [0.598, 7.277, 17.546], [0.407, 8.615, 21.187], [2.161, 0.502, 24.438], [0.408, 6.901, 24.863], [7.128, 10.476, 17.031], [2.164, 9.749, 22.854], [1.666, 1.57, 15.815], [5.662, 9.756, 22.851], [9.16, 0.504, 24.436], [5.661, 7.23, 23.052], [9.07, 9.802, 20.774], [5.661, 0.506, 24.435], [3.98, 4.5, 17.447], [6.157, 8.305, 15.523], [5.661, 1.98, 23.045], [5.521, 9.329, 17.025], [7.412, 8.343, 23.334], [7.412, 4.461, 24.808], [5.661, 5.756, 24.439], [0.412, 3.089, 23.336], [3.912, 4.46, 24.811], [0.408, 3.236, 21.2], [7.42, 7.156, 19.451], [0.395, 2.155, 19.356], [5.285, 6.094, 19.64], [0.335, 5.762, 20.982], [9.886, 1.301, 17.711], [1.902, 0.808, 18.832], [0.411, 4.459, 24.808], [9.162, 7.224, 23.042], [7.062, 6.323, 17.628], [7.414, 6.903, 24.861], [7.35, 8.534, 21.228], [7.412, 3.093, 23.334], [2.161, 7.222, 23.048], [9.224, 6.069, 19.142], [3.91, 8.341, 23.338], [9.123, 4.61, 20.723], [7.411, 9.711, 24.809], [0.41, 9.708, 24.805], [7.374, 3.754, 14.164], [2.161, 1.972, 23.047], [4.026, 0.534, 20.453], [3.995, 8.553, 21.182], [3.909, 6.902, 24.866], [5.785, 4.336, 20.689], [9.162, 1.975, 23.047], [7.42, 5.747, 20.85], [3.872, 3.71, 21.18], [2.031, 4.552, 20.744], [3.91, 3.092, 23.336], [3.887, 7.487, 19.45], [10.198, 3.379, 16.228], [2.152, 10.186, 20.604], [2.161, 5.752, 24.44], [5.66, 4.508, 22.853], [3.91, 1.652, 24.862], [3.912, 9.71, 24.812], [5.148, 5.911, 16.919], [7.41, 1.653, 24.86], [9.159, 9.752, 22.851], [7.424, 0.456, 20.273], [5.681, 9.982, 20.776], [9.162, 4.502, 22.85], [0.411, 1.65, 24.866], [2.136, 8.743, 19.24], [0.422, 7.272, 19.563], [9.082, 8.539, 19.253], [9.161, 5.755, 24.434], [5.775, 8.765, 19.091], [0.412, 8.338, 23.334], [2.163, 4.501, 22.855], [0.168, 0.6, 20.661], [5.363, 5.501, 15.096], [6.039, 2.73, 16.483], [4.071, 7.634, 17.403], [10.452, 1.631, 15.961], [5.704, 3.028, 19.2], [1.833, 3.487, 19.043], [4.686, 6.636, 10.104], [6.539, 1.049, 14.37], [6.95, 6.469, 13.848], [1.824, 9.454, 16.986], [3.746, 2.381, 17.988], [4.634, 2.986, 14.073], [9.24, 3.359, 19.128], [3.985, 0.035, 16.89], [10.443, 10.106, 15.933], [7.505, 1.903, 18.345], [6.466, 9.792, 11.203], [8.236, 9.516, 14.942], [7.471, 3.288, 21.253], [9.461, 5.836, 16.765], [8.782, 7.097, 15.152], [6.144, 2.678, 14.724], [2.388, 6.236, 19.713]]}, "structure_after_r2SCAN": {"cell_angstrom": [10.5, 10.5, 30.0], "elements": "O O O O Si O O Si O Si O Si O O O O O Si Si O O Si Si Si O Si O O O Si O O O Si Si O O O Si O Si O O Si O Si O O Si O O O O O Si O O O O O O Si O Si Si O O O Si O O Si O O Hf O O O O O Hf O Hf Hf O O O Hf Hf O Hf Hf O O Hf Hf O O O O O O O O O Hf O O Hf Hf O O O O O O O Hf O O O Hf Hf Hf O Hf Hf O O O Hf O O O Hf O O O Hf O Hf O Hf O O O O O Tc O O O O La La La O O O O La O La O La O Tc O", "tags": "111010101100111010101010011111110101000001110000000000011001110011110001112212122212112122222111111122121221212212112121112111222212211221112122111111111111111111111111", "positions_angstrom": [[9.757, 0.647, 14.155], [7.683, 8.21, 9.629], [9.842, 2.322, 11.924], [5.884, 2.443, 5.406], [0.736, 1.67, 11.387], [0.564, 1.267, 5.321], [7.132, 1.817, 11.876], [8.22, 1.629, 8.206], [8.824, 5.934, 9.169], [3.678, 5.321, 10.394], [4.979, 0.571, 7.171], [3.121, 4.092, 7.588], [7.055, 8.294, 12.948], [0.424, 9.289, 9.608], [0.884, 7.919, 11.815], [8.508, 2.124, 5.166], [9.096, 9.219, 11.601], [9.2, 8.319, 5.783], [1.445, 8.256, 8.889], [8.0, 7.351, 5.177], [5.719, 1.106, 9.62], [5.835, 0.018, 8.424], [7.63, 8.486, 11.345], [1.862, 1.843, 8.683], [3.276, 1.653, 5.537], [4.336, 7.817, 8.972], [8.504, 2.016, 9.713], [3.145, 4.935, 8.946], [10.328, 5.501, 11.34], [1.06, 6.496, 11.029], [8.097, 4.177, 11.161], [1.032, 6.784, 9.436], [7.012, 6.582, 7.454], [8.804, 5.583, 10.747], [3.934, 6.487, 6.075], [2.953, 8.523, 9.443], [9.583, 1.3, 7.402], [5.411, 6.386, 5.381], [4.66, 1.943, 6.355], [0.157, 7.94, 5.134], [6.974, 6.236, 5.853], [0.824, 0.109, 11.828], [3.19, 1.939, 9.616], [8.402, 2.586, 11.205], [1.915, 0.639, 7.591], [9.534, 1.0, 5.799], [1.792, 3.168, 7.72], [2.84, 7.321, 5.216], [8.152, 7.243, 8.414], [7.395, 0.229, 8.018], [2.162, 9.77, 5.33], [4.149, 7.168, 7.517], [7.429, 4.682, 5.534], [3.195, 5.057, 6.3], [1.643, 8.293, 5.713], [4.579, 1.328, 11.799], [2.49, 5.826, 11.388], [9.048, 9.944, 5.532], [7.467, 2.858, 7.448], [7.949, 6.705, 11.527], [4.226, 3.937, 11.095], [6.02, 0.812, 11.182], [4.41, 3.12, 7.445], [1.981, 0.748, 5.946], [3.554, 2.406, 11.133], [0.674, 1.77, 9.763], [5.381, 9.023, 8.788], [2.101, 2.416, 11.906], [7.337, 3.072, 5.84], [9.196, 7.953, 7.386], [1.437, 8.235, 7.31], [0.148, 9.266, 11.222], [0.058, 6.22, 17.423], [-0.101, 7.508, 21.069], [1.624, -0.637, 24.34], [-0.128, 5.762, 24.764], [6.565, 9.478, 17.073], [1.628, 8.61, 22.756], [1.486, 0.79, 15.876], [5.125, 8.617, 22.752], [8.623, -0.636, 24.338], [5.125, 6.09, 22.953], [8.524, 8.719, 20.684], [5.124, -0.633, 24.337], [3.61, 3.249, 17.077], [5.702, 7.588, 15.196], [5.124, 0.84, 22.947], [5.052, 8.211, 16.92], [6.876, 7.204, 23.236], [6.875, 3.321, 24.709], [5.124, 4.616, 24.341], [-0.124, 1.949, 23.238], [3.376, 3.32, 24.713], [-0.1, 2.119, 21.101], [6.924, 6.094, 19.381], [-0.121, 1.057, 19.224], [4.765, 4.918, 19.455], [-0.186, 4.658, 20.87], [9.451, 0.507, 17.427], [1.345, -0.35, 18.725], [-0.125, 3.319, 24.71], [8.625, 6.085, 22.944], [6.553, 5.648, 17.474], [6.878, 5.764, 24.763], [6.823, 7.423, 21.143], [6.875, 1.954, 23.236], [1.625, 6.082, 22.95], [8.684, 4.955, 19.024], [3.373, 7.202, 23.24], [8.592, 3.524, 20.629], [6.875, 8.571, 24.711], [-0.127, 8.569, 24.707], [7.511, 3.589, 14.069], [1.625, 0.832, 22.949], [3.444, -0.612, 20.438], [3.509, 7.361, 21.08], [3.372, 5.762, 24.768], [5.248, 3.218, 20.576], [8.626, 0.835, 22.949], [6.874, 4.641, 20.755], [3.346, 2.59, 21.09], [1.501, 3.432, 20.656], [3.374, 1.953, 23.238], [3.394, 6.356, 19.306], [9.858, 2.552, 15.947], [1.576, 9.03, 20.484], [1.624, 4.613, 24.342], [5.124, 3.368, 22.754], [3.374, 0.512, 24.764], [3.376, 8.571, 24.713], [4.759, 4.749, 16.765], [6.874, 0.514, 24.762], [8.622, 8.613, 22.753], [6.88, -0.665, 20.165], [5.129, 8.864, 20.685], [8.626, 3.362, 22.752], [-0.126, 0.51, 24.768], [1.659, 7.606, 19.106], [-0.101, 6.151, 19.429], [8.569, 7.448, 19.178], [8.624, 4.615, 24.336], [5.228, 7.665, 19.023], [-0.124, 7.199, 23.235], [1.627, 3.361, 22.757], [-0.41, -0.495, 20.526], [5.219, 4.709, 14.926], [6.449, 2.808, 16.543], [3.666, 6.467, 17.24], [10.26, 0.851, 15.741], [5.174, 1.966, 19.044], [1.334, 2.364, 18.958], [4.68, 6.617, 10.1], [7.133, 0.86, 14.749], [6.506, 6.055, 13.513], [1.359, 8.333, 16.82], [3.168, 1.223, 17.913], [4.933, 2.303, 14.152], [8.72, 2.25, 19.094], [3.506, -1.115, 16.848], [10.144, 9.325, 15.809], [7.017, 0.911, 18.267], [6.533, 9.805, 11.209], [7.863, 8.813, 15.002], [6.921, 2.169, 21.137], [8.827, 4.938, 16.478], [8.301, 6.449, 14.949], [6.452, 2.445, 14.807], [1.896, 5.109, 19.622]]}, "run_times": ["melt and quench of 2 cells with the learned potential PET-MAD, 64 runs (168 atoms): 2,134 to 11,784 s each on 4 vCPUs (AMD EPYC, Intel Xeon).", "r²SCAN relaxation, 128 runs (168 atoms): 155 to 1,141 s each on 16 vCPUs (AMD EPYC, Intel Xeon).", "HSE06 single point, 4 runs (168 atoms): 984 to 2,833 s each on 16 vCPUs (AMD EPYC, Intel Xeon)."]}